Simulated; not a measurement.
{"formula": "KYMgSe3", "space_group": "Cmcm", "property": "band gap", "method": {"name": "HSE06, without phonons or spin–orbit coupling, but for the values that name the coupling", "program": "dft", "known_error": "In our tests on 150 semiconductors to which it gave 1 to 4 eV, HSE06 missed the measured gap by 0.3 eV on average, and was up to about 1 eV too narrow in ionic ones."}, "notes": ["The change that spin–orbit coupling makes to the gap is from HSE06 made self-consistent with it.", "In our tests on 16 gaps under 4 eV, HSE06 with the coupling was 0.2 eV narrower than measured on average, and it can be 1 eV narrower in an ionic crystal.", "Coordinates of k are in the reciprocal axes of the conventional cell."], "values": {"band_gap_eV": 3.27, "gap_type": "indirect", "valence_top_at": "Γ", "conduction_bottom_at": "zone-boundary point k = (0, 1, 0)", "least_direct_gap_eV": 3.36, "least_direct_gap_at": "zone-boundary point k = (0, 1, 0)", "band_gap_with_spin_orbit_eV": 3.15, "least_direct_gap_with_spin_orbit_eV": 3.25}, "structure": {"cell": {"a": 4.199, "b": 14.478, "c": 11.082}, "sites": [["K", "4c", 0, 0.2558, 0.25], ["Y", "4a", 0, 0, 0], ["Mg", "4c", 0, 0.537, 0.25], ["Se", "4c", 0, 0.9338, 0.25], ["Se", "8f", 0, 0.3714, 0.5576]], "relaxed_in": "r²SCAN+rVV10", "starting_structure": "a calculated one from the Alexandria database"}, "ground_state": {"method": "r²SCAN+rVV10", "program": "dft", "energy_above_hull_meV_per_atom": 67, "band_gap_eV": 2.77, "magnetic_order": "none"}, "run_times": {"this_property": ["HSE06 single point with band energies, 2 runs (12 atoms, bands at 4 k-points): 16 s (12 k-points) and 28 s (24 k-points) on 16 vCPUs (Intel Xeon).", "r²SCAN+SOC single point with band energies (12 atoms, 24 k-points, with a search for the band edges over many further k-points): 18 s on 16 vCPUs (Intel Xeon).", "HSE06+SOC single point (12 atoms, 12 k-points): 74 s on 16 vCPUs (Intel Xeon).", "r²SCAN single point, 2 runs (12 atoms): 18 s (24 k-points) and 34 s (108 k-points) on 4 vCPUs (Intel Xeon).", "r²SCAN single point with band energies, 2 runs (12 atoms, 24 k-points): 15 s (bands at 12 k-points) and 35 s (bands at 53 k-points) on 4 vCPUs (Intel Xeon).", "Together these used 43 vCPU-minutes."]}}